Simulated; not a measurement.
{"molecule": "HfMe", "what": "How methylhafnium ionises, takes up an electron and breaks into ions, in the gas", "formula": "CH3Hf", "ligands": {"Me": "methyl"}, "about": "Each species is calculated as one molecule in vacuum, in its lowest form found. Molecules are chosen to fill series, and some have never been made.", "series": ["The ions of MMe, in the gas", "The ions of HfX, in the gas", "The ions of HfCpₙMe, in the gas", "The ions of Hf(MeCp)ₙMe, in the gas", "The ions of HfMeₙ, in the gas", "The ions of HfMeFₙ, in the gas", "The ions of HfMeClₙ, in the gas", "The ions of HfMe(NMe2)ₙ, in the gas", "Ions by the loss of Me from MMe, in the gas", "Ions by the loss of X from HfX, in the gas", "Ions by the loss of Me from HfCpₙMe, in the gas", "Ions by the loss of Me from Hf(MeCp)ₙMe, in the gas", "Ions by the loss of Me from HfMeₙ, in the gas", "Ions by the loss of Me from HfMeFₙ, in the gas", "Ions by the loss of Me from HfMeClₙ, in the gas", "Ions by the loss of Me from HfMe(NMe2)ₙ, in the gas"], "method": {"program": "PySCF 2.15.1, with density fitting. Our own code converges most of its orbitals, by direct minimisation, moves the atoms, and does some of its sums in a faster order.", "structures": "Relaxed in ωB97X-D3(BJ) and def2-TZVP (def2-SVP on C and H past 12 atoms), with core potentials beyond Kr, and with diffuse s and p functions for an anion. Differences of its forces gave the harmonic vibrations. Hirshfeld's charges and spins rest on spherical, spin-restricted Hartree–Fock atoms in their ground configurations, with fractional fillings.", "search": "A neutral's shapes, conformers and spins were searched with the learned potential OrbMol-v2, and then with DFT. Each ion was relaxed in its likely spins, first in def2-SVP, from the neutral's structure, from forms that the potential proposed and, with up to 8 atoms, from stretched and bent ones. It's the lowest form that any start reached, even if its bonds changed. Other isomers weren't searched for, and may lie lower.", "energies": "Differences of single points on those structures, with all electrons and scalar relativity (X2C), in x2c-TZVPPall with diffuse s, p and d functions (on H, x2c-TZVPall with a diffuse s). Each electronic state is the lowest found in ωB97X-D3(BJ), and the other methods start from it. Open shells are unrestricted, and so is a singlet where that was found to lower it. The main method is ωB97M-V, whose VV10 term is added after convergence, and B2GP-PLYP is a double hybrid. Each species has the spin that is lowest in ωB97M-V, unless all three other functionals put another lower. PBE0, and r²SCAN more so, tend to spread a hole or an extra electron too widely, which makes such ions too stable. An anion counts only if it holds its electron, in ωB97M-V and at its own structure, since the energy of one that doesn't depends on the basis.", "CCSD(T)": "On BHandHLYP's determinant of the same state, in x2c-QZVPPall with diffuse s to f functions (on H, x2c-TZVPPall with diffuse s and p). The empty orbitals are cut to the natural ones with fillings over about 10⁻⁴, and MP2 adds the rest. The valence is correlated, with the outer core of groups 1 to 12 and the filled d shell of groups 13 and 14. It isn't extrapolated to a complete basis.", "shared_terms": "Every method's value includes the same spin–orbit shift, from two-component X2C with Boettger's screening, in a split-valence basis, with 30% exact and 70% non-collinear Slater exchange, whose spin part is scaled where a transition metal's spin would otherwise change. In tests that scaling itself lowered a state by up to 0.14 eV (2% of an ionisation energy), and which states had it isn't recorded. The shift can also miss much of a degenerate level's lowering, which matters most in small radicals of heavy metals. Adiabatic values and thresholds are for 0 K, with the same unscaled zero-point energies. Vertical ones have none. An affinity is positive where the anion lies below the neutral.", "neutrals_whose_search_was_refined_in_PBE0-D3(BJ)_in_dft": ["HfMe", "CH3"]}, "checks_against_measurements": ["On 24 measured vertical ionisation energies of transition metals' compounds (d⁰ and d¹⁰ halides and oxides, metallocenes and two carbonyls), ωB97M-V is off by a mean of 0.22 eV (2.3%), which passes the limit of 5% that was set beforehand, as do its trends. It had no case like this one, so this counts as unchecked.", "On 23 measured adiabatic ionisation energies of transition metals' compounds (small oxides, carbonyls, Cp compounds and three monofluorides), ωB97M-V is off by a mean of 0.22 eV (2.9%), which passes the limit of 5% that was set beforehand, as do its trends. It had no case like this one, so this counts as unchecked.", "On 36 measured adiabatic electron affinities of transition metals' compounds (mostly oxides and carbonyls, with only two halides), ωB97M-V is off by a mean of 0.20 eV (9.8%), which passes the limit of 12% that was set beforehand, as do its trends. It had no case like this one, so this counts as unchecked.", "On 14 measured vertical detachment energies (two thirds of them of metal halides' closed-shell anions), ωB97M-V is off by a mean of 0.13 eV (2.7%), but that is too few to judge. It gave no value for 1 more. Its mean signed error is -2.0%, and its largest is 0.22 eV. Its differences between related molecules are 17% off, and 5 of the 5 that are clearly not zero have the right sign. The other methods' mean errors are PBE0-D3(BJ) 11.1% on 14, r²SCAN-D4 15.0% on 14, B2GP-PLYP-D3(BJ) 5.4% on 14, CCSD(T) 1.2% on 14.", "On 16 measured thresholds of dissociative ionisation (of halomethanes, three hydrides and three carbonyls), ωB97M-V is off by a mean of 0.25 eV (2.1%), which passes the limit of 3% that was set beforehand, as do its trends. It had no case like this one, so this counts as unchecked.", "Vertical affinities and the other thresholds have no check of their own."], "check_of_the_search": "120 of these molecules, of up to 25 atoms, were drawn at random and calculated again from other starts, with twice the search. Of 63 main-group ones, 59 kept their ionisation energies and adiabatic affinity within 0.05 eV (about 0.5% of an ionisation energy), and in 1 a value changed by over 0.2 eV or only one search found the ion. Of 57 with a transition metal, 54 kept their ionisation energies and adiabatic affinity within 0.05 eV (about 0.5% of an ionisation energy), and in none a value changed by over 0.2 eV or only one search found the ion.", "check_in_a_second_code": "Psi4 1.11 repeated ωB97M-V's single points for 56 small molecules drawn at random, from its own first guess and with no search for the electronic state. Of 99 adiabatic ionisation energies and affinities, 88 agree within 0.02 eV (about 0.2% of an ionisation energy, or 1% of an affinity), and 9 differ by over 0.1 eV. In 8 of those Psi4's total energies are the higher, as they would be if it stopped in a higher state. The median difference is 0.3 meV. ", "doubts": ["One determinant may give only part of the spin–orbit lowering of the free Hf, so thresholds that produce it may be too high.", "One determinant may give only part of the spin–orbit lowering of the free Hf⁺, so thresholds that produce it may be too high.", "Some of these results are doubtful; see the notes after them."], "ionisation": {"vertical_ionisation_energy": {"eV": {"ωB97M-V": 6.43, "PBE0-D3(BJ)": 6.39, "r²SCAN-D4": 6.35, "B2GP-PLYP-D3(BJ)": 6.41, "CCSD(T)": 6.51}, "agreement": "They agree on its sign, and span 0.16 eV (2% of ωB97M-V's).", "of_which_eV": {"spin–orbit": 0.1}}, "adiabatic_ionisation_energy": {"eV": {"ωB97M-V": 6.37, "PBE0-D3(BJ)": 6.34, "r²SCAN-D4": 6.3, "B2GP-PLYP-D3(BJ)": 6.37, "CCSD(T)": 6.47}, "agreement": "They agree on its sign, and span 0.17 eV (3% of ωB97M-V's).", "of_which_eV": {"zero-point": 0.02, "spin–orbit": 0.1}}, "the_ion's_relaxation_from_the_neutral's_structure_in_ωB97M-V_eV": -0.08, "the_orbital_that_is_emptied_in_ωB97M-V": {"percent_on": {"Hf 5d": 83, "Hf 6s": 8, "beyond the free atoms' filled and partly filled shells": 9}, "rms_radius_Å": 1.5, "note": "One of the two states is a broken-symmetry singlet, which can make this orbital too local.", "without_that_electron_it_is_a": "singlet"}}, "attachment": {"vertical_electron_affinity": {"eV": {"ωB97M-V": -0.06, "PBE0-D3(BJ)": 0.2, "r²SCAN-D4": 0.28, "B2GP-PLYP-D3(BJ)": 0.0, "CCSD(T)": 0.08}, "agreement": "They disagree on its sign, and span 0.34 eV (567% of ωB97M-V's).", "of_which_eV": {"spin–orbit": -0.07}}, "adiabatic_electron_affinity": {"eV": {"ωB97M-V": -0.02, "PBE0-D3(BJ)": 0.21, "r²SCAN-D4": 0.29, "B2GP-PLYP-D3(BJ)": 0.03, "CCSD(T)": 0.12}, "agreement": "They leave its sign open, as one is within 0.05 eV of zero, and span 0.31 eV.", "of_which_eV": {"zero-point": 0.02, "spin–orbit": -0.06}}, "anion's_vertical_detachment_energy": {"eV": {"ωB97M-V": 0.02, "PBE0-D3(BJ)": 0.26, "r²SCAN-D4": 0.35, "B2GP-PLYP-D3(BJ)": 0.07, "CCSD(T)": 0.14}, "agreement": "They leave its sign open, as one is within 0.05 eV of zero, and span 0.33 eV.", "of_which_eV": {"spin–orbit": -0.07}}, "the_ion's_relaxation_from_the_neutral's_structure_in_ωB97M-V_eV": -0.02, "the_extra_electron's_orbital_in_the_relaxed_anion_in_ωB97M-V": {"percent_on": {"Hf 5d": 88, "beyond the free atoms' filled and partly filled shells": 11}, "rms_radius_Å": 1.9, "without_that_electron_it_is_a": "doublet"}, "notes": ["In ωB97M-V the anion lies above the neutral and a free electron, so it's at best metastable."]}, "breaking": {"a_threshold_is": "The least energy that an electron has to bring, for two parts at rest in their lowest forms. An ion can appear later than that, since no barrier or rate of breaking is calculated, and attachment happens only at the molecule's resonances, which aren't calculated either. A negative threshold means that the step gives out energy. To break a bond into neutrals or an ion pair, an electron usually has to excite the molecule first, which can take several eV more than the energy given. Only the breaks that are listed were calculated, and another, such as one within a ligand or the loss of H2 or HX, may need less.", "breaks": [{"parts": [{"species": "Hf", "name": "hafnium atom", "spins": {"Hf": "triplet", "Hf⁺": "doublet"}, "in_ωB97M-V_eV": {"adiabatic ionisation energy": 6.46}, "notes": ["No form of Hf⁻ was found that holds its electron and lies less than 1 eV above Hf, in ωB97X-D3(BJ) and without zero-point energy."]}, {"species": "CH3", "name": "methyl radical", "spins": {"CH3": "doublet", "CH3⁺": "singlet", "CH3⁻": "singlet"}, "in_ωB97M-V_eV": {"adiabatic ionisation energy": 9.74, "adiabatic electron affinity": 0.05}}], "thresholds": [{"bond dissociation energy at 0 K": "HfMe → Hf + CH3", "eV": {"ωB97M-V": 2.97, "PBE0-D3(BJ)": 2.96, "r²SCAN-D4": 2.89, "B2GP-PLYP-D3(BJ)": 2.93, "CCSD(T)": 2.97}, "agreement": "They agree on its sign, and span 0.08 eV (3% of ωB97M-V's).", "of_which_eV": {"zero-point": -0.06, "spin–orbit": 0.03}}, {"dissociative ionisation": "e⁻ + HfMe → Hf⁺ + CH3 + 2 e⁻", "eV": {"ωB97M-V": 9.43, "PBE0-D3(BJ)": 9.53, "r²SCAN-D4": 9.44, "B2GP-PLYP-D3(BJ)": 9.43, "CCSD(T)": 9.4}, "agreement": "They agree on its sign, and span 0.13 eV (1% of ωB97M-V's).", "of_which_eV": {"zero-point": -0.06, "spin–orbit": -0.15}, "dissociation_energy_of_HfMe⁺_into_these_in_ωB97M-V_eV": 3.06}, {"dissociative ionisation": "e⁻ + HfMe → Hf + CH3⁺ + 2 e⁻", "eV": {"ωB97M-V": 12.71, "PBE0-D3(BJ)": 12.95, "r²SCAN-D4": 13.05, "B2GP-PLYP-D3(BJ)": 12.71, "CCSD(T)": 12.77}, "agreement": "They agree on its sign, and span 0.34 eV (3% of ωB97M-V's).", "of_which_eV": {"zero-point": -0.02, "spin–orbit": 0.03}, "dissociation_energy_of_HfMe⁺_into_these_in_ωB97M-V_eV": 6.34}, {"dissociative attachment": "e⁻ + HfMe → Hf + CH3⁻", "eV": {"ωB97M-V": 2.92, "PBE0-D3(BJ)": 3.03, "r²SCAN-D4": 3.02, "B2GP-PLYP-D3(BJ)": 2.98, "CCSD(T)": 2.91}, "agreement": "They agree on its sign, and span 0.12 eV (4% of ωB97M-V's).", "of_which_eV": {"zero-point": -0.09, "spin–orbit": 0.03}, "dissociation_energy_of_HfMe⁻_into_these_in_ωB97M-V_eV": 2.9}, {"ion pair": "e⁻ + HfMe → Hf⁺ + CH3⁻ + e⁻", "eV": {"ωB97M-V": 9.38, "PBE0-D3(BJ)": 9.61, "r²SCAN-D4": 9.57, "B2GP-PLYP-D3(BJ)": 9.47, "CCSD(T)": 9.35}, "agreement": "They agree on its sign, and span 0.26 eV (3% of ωB97M-V's).", "of_which_eV": {"zero-point": -0.09, "spin–orbit": -0.15}}]}], "notes": ["In ωB97M-V the lowest dissociative ionisation here is e⁻ + HfMe → Hf⁺ + CH3 + 2 e⁻, at 9.43 eV. It's the lowest in the other methods too."]}, "structures": [{"species": "HfMe", "spin": "doublet", "⟨S²⟩_in_ωB97M-V": 0.76, "in_ωB97X-D3(BJ)": {"parts": [{"part": "Hf", "count": 1, "Hirshfeld_charge_e": 0.21, "Hirshfeld_spin": 0.98}, {"part": "Me", "count": 1, "distances_Å": {"Hf–C": 2.167}, "Hirshfeld_charge_e": -0.21, "Hirshfeld_spin": 0.01}], "zero_point_energy_eV": 0.876, "harmonic_wavenumbers_cm⁻¹": "208 361 501 1173 1310 1419 2997 3065 3092", "atoms_Å": "Hf 0.000 0.000 0.000; C 0.447 1.920 -0.901; H 0.464 1.847 -1.997; H 1.434 2.267 -0.561; H -0.301 2.673 -0.617"}}, {"species": "HfMe⁺", "spin": "singlet", "⟨S²⟩_in_ωB97M-V": 0.33, "spins_relaxed": ["singlet", "triplet"], "electronic_energies_of_other_low_spins_over_this_one_eV": {"triplet": {"ωB97M-V": 0.41, "PBE0-D3(BJ)": 0.17, "r²SCAN-D4": 0.13, "B2GP-PLYP-D3(BJ)": 0.26}}, "starts_relaxed": {"by the learned potential": 20, "by DFT": 6}, "in_ωB97X-D3(BJ)": {"parts": [{"part": "Hf", "count": 1, "Hirshfeld_charge_e": 1.0, "Hirshfeld_spin": 0.0}, {"part": "Me", "count": 1, "distances_Å": {"Hf–C": 2.086}, "Hirshfeld_charge_e": 0.0, "Hirshfeld_spin": 0.0}], "zero_point_energy_eV": 0.899, "harmonic_wavenumbers_cm⁻¹": "380 381 571 1200 1379 1379 3005 3101 3105", "atoms_Å": "Hf 0.000 0.000 0.000; C -0.102 -0.686 1.968; H 0.879 -1.065 2.284; H -0.406 0.127 2.642; H -0.838 -1.500 2.035"}}, {"species": "HfMe⁻", "spin": "triplet", "⟨S²⟩_in_ωB97M-V": 2.02, "spins_relaxed": ["singlet", "triplet", "quintet"], "electronic_energies_of_other_low_spins_over_this_one_eV": {"singlet": {"ωB97M-V": 0.2, "PBE0-D3(BJ)": 0.15, "r²SCAN-D4": 0.12, "B2GP-PLYP-D3(BJ)": 0.2, "note": "This is a mixture of spins (⟨S²⟩ is 1.01 in ωB97M-V), so the pure singlet's gap may differ much. It's probably about twice as large."}}, "starts_relaxed": {"by the learned potential": 30, "by DFT": 8}, "in_ωB97X-D3(BJ)": {"parts": [{"part": "Hf", "count": 1, "Hirshfeld_charge_e": -0.58, "Hirshfeld_spin": 1.95}, {"part": "Me", "count": 1, "distances_Å": {"Hf–C": 2.25}, "Hirshfeld_charge_e": -0.42, "Hirshfeld_spin": 0.05}], "zero_point_energy_eV": 0.859, "harmonic_wavenumbers_cm⁻¹": "244 250 410 1120 1421 1421 2942 3023 3024", "atoms_Å": "Hf 0.000 0.000 0.000; C 0.441 2.006 -0.918; H 0.471 1.945 -2.020; H 1.417 2.390 -0.576; H -0.328 2.749 -0.643"}}], "notes_on_the_results": {"doubts": ["In ωB97M-V, HfMe⁺ is a mixture of spins (⟨S²⟩ is 0.33, against 0.00 for a pure singlet), and no energy is corrected for that.", "In ωB97M-V, Hf⁺ is a mixture of spins (⟨S²⟩ is 0.91, against 0.75 for a pure doublet), and no energy is corrected for that.", "In ωB97M-V, HfMe⁺ at the neutral's structure is a mixture of spins (⟨S²⟩ is 0.38, against 0.00 for a pure singlet), and no energy is corrected for that.", "HfMe⁻ holds its electron so weakly that more diffuse functions might bind it markedly more."]}, "run_times": ["ωB97X-D3(BJ) relaxations of a neutral species, with its vibrations, and its single points in four functionals and with spin–orbit coupling, and its ions at that structure, its Hartree–Fock orbitals and its dipole in small fields, in PySCF, 3 runs (1 to 5 atoms): 35 to 586 s each on 4 vCPUs (AMD EPYC).", "CCSD(T) in a quadruple-zeta basis, in PySCF, 8 runs (1 to 5 atoms): 9 to 417 s each on 4 vCPUs (AMD EPYC).", "search over the ions' shapes, conformers and spins, with the learned potential OrbMol-v2, 2 runs (4 to 5 atoms): 20 to 24 s each on 4 vCPUs (AMD EPYC).", "ωB97X-D3(BJ) relaxations of a cation, with its vibrations, and its single points in four functionals and with spin–orbit coupling, in PySCF, 3 runs (1 to 5 atoms): 17 to 314 s each on 4 vCPUs (AMD EPYC).", "ωB97X-D3(BJ) relaxations of an anion, with its vibrations, and its single points in four functionals and with spin–orbit coupling, in PySCF, 2 runs (4 to 5 atoms): 29 to 650 s each on 4 vCPUs (AMD EPYC).", "ωB97X-D3(BJ) relaxations of an anion, in PySCF (1 atoms): 20 s on 4 vCPUs (AMD EPYC).", "a repeat of two charges' ωB97M-V single points, for the orbital between them, in PySCF (5 atoms): 32 s on 4 vCPUs (AMD EPYC)."]}